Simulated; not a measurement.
{"formula": "Rb4VF6", "space_group": "R-3c", "property": "band gap", "method": {"name": "HSE06, without phonons or spin–orbit coupling", "program": "dft", "known_error": "In our tests on 44 magnetic insulators of 3d metals, HSE06 missed the measured gap, mostly an edge of absorption, by 0.7 eV on average, and was usually too wide."}, "notes": ["Excitations within a partly filled d shell can absorb light far below this gap.", "Coordinates of k are in the reciprocal axes of the conventional cell.", "The remaining notes are on the crystal's structure and ground state.", "r²SCAN+U can choose the wrong magnetic order, or give one to a crystal that really has none."], "caution": "The crystal's structure or ground state is in some doubt; see the notes after the results.", "structure": {"cell": {"a": 10.486, "c": 13.283}, "sites": [["Rb", "6a", 0, 0, 0.25], ["Rb", "18e", 0.3646, 0, 0.25], ["V", "6b", 0, 0, 0], ["F", "36f", 0.0207, 0.1734, 0.408]], "relaxed_in": "r²SCAN+U (U = 1 eV on V)", "starting_structure": "a calculated one from the Alexandria database"}, "values": {"band_gap_eV": 2.75, "gap_type": "indirect, but nearly direct", "valence_top_at": "zone-boundary point k = (0, 0.5, 1)", "conduction_bottom_at": "Γ", "least_direct_gap_eV": 2.77, "least_direct_gap_at": "Γ", "sizes_of_the_largest_moments_within_atomic_spheres_μB": {"V": 2.29}}, "ground_state": {"method": "r²SCAN+U", "program": "dft", "energy_above_hull_meV_per_atom": 14, "band_gap_eV": 1.9, "magnetic_order": "antiferromagnetic", "kind_of_order_is_decided_in_this_method": false}, "notes_on_the_results": {"notes": ["The remaining notes are on the crystal's structure and ground state.", "The magnetic order is undecided, since the lowest states are too close to rank with confidence.", "The gap depends on the order: in r²SCAN+U and on the same k-points, another state, with a net moment of 3.0 μB per formula unit, has a gap that is 0.05 eV narrower."]}, "run_times": {"this_property": ["HSE06 single point with band energies (22 atoms, 3×3×3 k-mesh, bands at 3 k-points, spin-polarised): 41 s on 16 vCPUs (AMD EPYC)."]}}